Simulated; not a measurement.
{"formula": "WO3", "space_group": "P4/ncc", "property": "spin–orbit splittings at the band edges", "method": {"name": "r²SCAN with spin–orbit coupling", "program": "dft", "known_error": "In our tests on 11 semiconductors with no atom heavier than tellurium, r²SCAN's split-off energies were typically 5% under the measured ones (in Carrier and Wei, arXiv:cond-mat/0403409), while its gaps are usually too narrow, and its spin splittings have had only one test against measurement (Sakano et al., arXiv:1205.3005)."}, "notes": ["The bands, and so the gap, were made self-consistent with spin–orbit coupling, with no atom moved.", "The crystal has an inversion, which with time reversal keeps every level twofold, so no band's spins are split.", "The remaining notes are on the crystal's structure and ground state.", "The gap in r²SCAN is typically 20 to 30% too narrow, by our tests."], "caution": "The crystal's structure or ground state is in some doubt; see the notes after the results.", "values": {"r²SCAN_gap_without_the_coupling_eV": 1.53, "r²SCAN_gap_with_the_coupling_eV": 1.49, "valence_top_at": "Γ", "conduction_bottom_at": "Γ", "valence_spin_splitting_meV": 0, "valence_spin_splitting_coefficient_α_eV_Å": 0, "conduction_spin_splitting_meV": 0, "conduction_spin_splitting_coefficient_α_eV_Å": 0}, "measured": ["Measured on WO3 (monoclinic, P21/c): band gap 2.8 eV.", "Measured on WO3 (phase not stated): band gap 2.8 eV (orthorhombic).", "Measured on WO3 (P21/c): band gap 2.7 eV."], "structure": {"origin_choice": 2, "cell": {"a": 5.221, "c": 7.946}, "sites": [["W", "4c", 0.25, 0.25, 0.2141], ["O", "4c", 0.25, 0.25, 0.4952], ["O", "8f", 0.0442, 0.9558, 0.25]], "relaxed_in": "r²SCAN", "starting_structure": "a calculated one from the Materials Project"}, "ground_state": {"method": "r²SCAN", "program": "dft", "energy_above_hull_meV_per_atom": 5, "magnetic_order": "none"}, "notes_on_the_results": {"notes": ["Without the coupling, neither edge is a threefold level that lies clear of the other bands, so no split-off energy is given.", "The remaining notes are on the crystal's structure and ground state.", "The crystal lies 5 meV per atom above another structure of this formula, a measured one (COD 2106293) in space group P-1."]}, "run_times": {"this_property": ["r²SCAN+SOC single point with band energies (16 atoms, 36 k-points, with a search for the band edges): 96 s on 16 vCPUs (AMD EPYC)."]}}